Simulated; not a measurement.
{"material": "amorphous SiO₂/largely crystalline HfO₂ with an oxide layer of 50% Sc and 50% Ta, at 10.9×10¹⁴ cations/cm²", "family": "thinner and thicker dipole layers between amorphous silica and largely crystalline hafnia", "design": {"dopant": "Ta", "codopant": "Sc", "share": 50, "cations": 12}, "added_cations_1e14_per_cm2": {"Sc": 5.44, "Ta": 5.44}, "method": "Learned potentials made this structure. NEP89 quenched the two films, and PET-MAD relaxed them, and then, with every mass set to 25 u, melted the middle of the stack at 5000 K, held it at 3200 K for 4.5 ps, cooled it to 1400 K in 9 ps and then to 100 K, and relaxed it. r²SCAN at 500 eV (PAW, Γ point, dipole correction) then relaxed it for up to 12 steps, towards 0.12 eV/Å. Atoms tagged 0 stayed where the potentials put them, and those tagged 2 moved as one body. The undoped stacks' and crystalline oxides' values were calculated beforehand in the DFT code, with the same PAW files. A threshold shift is the vacuum step of a blank, which is the same stack with a layer of HfO₂, less this stack's. The blank's layer has as many cations as this one. What HSE06 adds to the blank is taken from a blank with eight. No cell was tested for whether bonds still join the silica to the hafnia.", "check_against_measurements": "At this dose the method failed its check. With La, Al and Y, mean shifts from the blank were 0.37 V off, where predicting no shift gives 0.29, though the three came out in the measured order. From the stack with no layer, which wasn't the check's zero, they were 0.20 V off. The measured values were interpolated or scaled from other doses, and the other elements and quantities are unchecked at this one. Measured with Sc alone, in other stacks: −0.05 V for a whole film of its oxide, with fixed charge taken out (Adachi et al., ECS Transactions 11(4), 157, 2007). Measured with Ta alone, in other stacks: about +0.1 V from a cap of unknown dose (Sato et al., VLSI Symposium 2008).", "limits": "There is no silicon channel, gate metal or fixed charge, and the layer was put at the interface by hand. The potentials have no explicit long-range electrostatics. PET-MAD's energies favour large dipoles more than r²SCAN's do, so it probably exaggerates differences between layers. The slab's free faces can set its gap. The melt's height is fixed by an assumed volume for each oxide, which the added thickness mostly repeats.", "note": "This is one small glass. Its step scatters from glass to glass by 0.6 to 1.2 V, depending on the layer, so only the mean of many is a prediction. A state's shares are as the DFT code divides it among the atoms, and another division would give other shares.", "zero_of_the_shifts": "The blank only adds HfO₂ to HfO₂, which should shift nothing, yet its vacuum step lies 0.41 ± 0.05 V from that of the stack with no layer, for an unknown cause. So the zero of these shifts is unsure by about that much, and those from the blank were mostly more negative than the measured ones. This layer's mean shift is negative from the blank and positive from the stack with no layer, so the calculation doesn't show which way it moves a threshold.", "threshold_shift_of_all_cells_V": {"mean": -0.111, "standard_error": 0.075, "cells": 128, "mean_from_the_stack_with_no_layer": 0.299}, "r2SCAN": {"vacuum_step_hafnia_less_silica_eV": -1.015, "slab_gap_eV": 4.285, "highest_filled_state_shares": {"O": 0.95, "Si": 0.0, "Hf": 0.02, "Ta": 0.02, "Sc": 0.01}, "lowest_empty_state_shares": {"O": 0.34, "Si": 0.0, "Hf": 0.15, "Ta": 0.44, "Sc": 0.07}, "threshold_shift_V": -0.641, "largest_force_left_eV_per_angstrom": 0.086, "dopants": {"Sc": {"effective_coordination_number": 4.24, "oxygen_bond_angstrom": 2.026, "share_of_its_oxygens_on_Si": 0.26, "share_of_its_oxygens_on_Hf": 0.43}, "Ta": {"effective_coordination_number": 5.22, "oxygen_bond_angstrom": 1.95, "share_of_its_oxygens_on_Si": 0.19, "share_of_its_oxygens_on_Hf": 0.53}}, "Si_O_Si_bridges": 42, "oxygens_on_one_Si": 12, "O_O_bonds": 0}, "structure_from_the_learned_potentials": {"cell_angstrom": [10.5, 10.5, 31.0], "elements": "O O O O O O O O Si O Si O O O Si O Si O O Si O Si O O Si Si Si O O O Si O O O Si O Si O O O Si O O O O O O O O Si Si Si Si O Si O O O O Si O O Si O Si O Si O O O Si Si Hf O O Hf Hf O O O O Hf O O O O O Hf O Hf O O O O Hf O O Hf O Hf O Hf O O O O O O Hf O O O O Hf Hf Hf O Hf O O Hf O O O Hf O Hf O O O Hf Hf O O Hf O Hf O O O Hf O Hf O Ta Ta O O O O Sc O O O O Sc O O Sc Sc O O O O Ta Ta O Ta O O O O Ta Sc O O O Sc O O", "tags": "001010101101101100101000000111100101010101101000101000101111001110101011212122221212212111121121211212122211222212112122112122122122112111121211111111111111111111111111111111111111", "positions_angstrom": [[5.346, 7.885, 5.724], [6.791, 5.822, 6.125], [10.39, 10.316, 12.267], [0.037, 2.566, 6.94], [8.39, 4.342, 13.07], [3.437, 4.273, 8.359], [0.134, 2.864, 14.028], [1.665, 0.792, 5.972], [1.71, 9.351, 15.591], [6.237, 0.57, 10.273], [1.586, 2.216, 6.734], [6.814, 2.764, 11.729], [1.956, 8.783, 11.582], [2.336, 8.826, 7.471], [7.285, 10.128, 9.487], [1.581, 3.362, 10.065], [7.77, 0.373, 6.573], [4.191, 5.452, 6.101], [6.119, 0.477, 14.777], [1.474, 7.513, 7.947], [4.932, 1.186, 12.401], [8.383, 5.905, 6.394], [7.542, 0.557, 8.169], [5.347, 9.317, 7.921], [9.937, 8.491, 6.184], [5.214, 8.133, 9.035], [2.143, 9.734, 6.11], [8.127, 9.972, 15.532], [0.244, 5.23, 15.195], [6.675, 8.522, 9.751], [1.49, 10.042, 12.481], [5.153, 6.782, 8.12], [8.458, 3.424, 8.26], [3.267, 3.286, 12.728], [2.932, 2.97, 9.174], [1.804, 9.632, 14.002], [5.375, 6.476, 6.523], [8.638, 8.306, 12.089], [8.534, 5.994, 8.02], [8.309, 1.923, 14.075], [9.028, 3.075, 6.762], [2.827, 10.281, 16.311], [9.948, 4.816, 9.938], [8.937, 9.77, 6.274], [0.93, 4.682, 12.275], [9.098, 7.178, 5.648], [3.725, 9.862, 5.669], [1.899, 6.135, 7.167], [8.768, 10.05, 10.142], [8.52, 4.809, 9.13], [7.199, 4.311, 11.874], [2.922, 4.879, 6.928], [5.168, 9.394, 6.292], [10.449, 7.977, 7.639], [8.926, 9.844, 11.752], [0.84, 8.941, 5.405], [7.464, 4.943, 10.371], [9.774, 2.763, 11.603], [2.324, 0.871, 12.037], [9.292, 2.868, 13.185], [6.382, 10.398, 5.859], [2.355, 1.893, 8.121], [2.703, 7.664, 10.713], [3.895, 2.348, 10.314], [6.417, 1.17, 11.756], [8.192, 1.866, 6.065], [3.561, 1.913, 11.895], [2.261, 3.598, 6.137], [1.7, 7.257, 9.508], [8.988, 4.465, 5.91], [0.35, 3.912, 10.966], [7.57, 1.056, 15.261], [3.912, 2.445, 25.169], [6.905, 6.539, 19.712], [2.623, 4.198, 25.539], [5.267, 7.774, 20.238], [1.247, 4.197, 24.07], [0.124, 9.447, 23.773], [7.904, 5.94, 23.579], [7.899, 9.442, 23.578], [9.063, 2.995, 19.423], [3.909, 9.445, 25.17], [4.428, 2.097, 21.035], [5.378, 5.946, 23.772], [5.063, 7.695, 25.591], [3.226, 4.131, 20.3], [2.65, 9.445, 23.587], [0.684, 6.305, 16.943], [4.937, 7.26, 18.232], [0.23, 0.713, 19.416], [9.304, 5.862, 19.926], [7.868, 7.694, 25.531], [6.811, 0.732, 21.953], [3.189, 7.691, 20.341], [1.246, 7.698, 24.071], [9.25, 4.136, 21.654], [2.618, 0.695, 25.541], [2.465, 9.414, 21.349], [1.408, 7.632, 21.978], [3.914, 5.945, 25.167], [9.112, 7.804, 21.497], [6.498, 4.196, 24.065], [6.673, 2.292, 19.784], [10.309, 7.698, 25.595], [5.065, 4.196, 25.592], [2.62, 7.698, 25.543], [2.516, 5.504, 17.129], [1.436, 4.244, 21.976], [9.157, 9.445, 25.162], [2.654, 5.949, 23.586], [0.127, 2.447, 23.773], [5.373, 9.447, 23.774], [3.038, 5.594, 14.295], [9.159, 2.446, 25.163], [5.229, 3.946, 20.25], [0.118, 7.485, 20.211], [5.06, 0.696, 25.594], [2.494, 2.479, 21.457], [7.867, 0.698, 25.527], [10.307, 0.696, 25.591], [5.534, 0.552, 20.199], [0.305, 4.512, 18.112], [7.87, 4.198, 25.54], [6.624, 7.703, 21.974], [6.49, 0.697, 24.062], [7.901, 2.454, 23.579], [8.055, 9.544, 21.494], [0.13, 5.948, 23.778], [10.312, 4.194, 25.593], [1.626, 0.709, 22.017], [1.244, 0.697, 24.069], [9.159, 5.944, 25.165], [6.05, 4.445, 18.485], [9.206, 0.711, 21.007], [6.493, 7.697, 24.061], [0.642, 9.405, 20.228], [2.783, 5.919, 21.366], [4.786, 5.88, 21.04], [7.545, 7.893, 17.208], [2.652, 2.443, 23.588], [7.898, 6.023, 21.398], [5.375, 2.447, 23.774], [8.095, 2.446, 21.3], [6.682, 4.168, 21.755], [6.508, 6.299, 17.672], [3.143, 0.772, 17.895], [10.394, 7.738, 18.195], [1.272, 5.85, 20.002], [8.076, 5.106, 16.881], [6.093, 5.379, 12.411], [4.035, 5.155, 12.681], [0.244, 9.745, 16.123], [4.803, 8.41, 15.514], [7.581, 1.942, 16.582], [3.263, 6.376, 11.452], [2.011, 3.5, 17.394], [1.973, 7.795, 16.041], [9.287, 10.246, 18.331], [6.934, 7.432, 12.256], [3.791, 6.664, 16.097], [9.69, 7.348, 15.834], [7.325, 7.358, 14.279], [4.469, 9.629, 21.164], [4.039, 8.352, 10.06], [9.187, 8.97, 16.95], [0.003, 4.281, 20.111], [3.694, 2.531, 17.906], [6.248, 9.02, 14.664], [2.492, 0.36, 19.675], [5.608, 5.848, 16.104], [6.792, 9.407, 19.984], [4.847, 0.106, 18.398], [1.512, 4.232, 14.176], [7.68, 3.306, 17.942], [1.228, 1.501, 17.804], [5.718, 8.792, 12.893], [7.665, 0.268, 12.344], [8.57, 5.933, 15.124], [0.907, 2.543, 20.178], [2.248, 3.174, 15.478]]}, "structure_after_r2SCAN": {"cell_angstrom": [10.5, 10.5, 31.0], "elements": "O O O O O O O O Si O Si O O O Si O Si O O Si O Si O O Si Si Si O O O Si O O O Si O Si O O O Si O O O O O O O O Si Si Si Si O Si O O O O Si O O Si O Si O Si O O O Si Si Hf O O Hf Hf O O O O Hf O O O O O Hf O Hf O O O O Hf O O Hf O Hf O Hf O O O O O O Hf O O O O Hf Hf Hf O Hf O O Hf O O O Hf O Hf O O O Hf Hf O O Hf O Hf O O O Hf O Hf O Ta Ta O O O O Sc O O O O Sc O O Sc Sc O O O O Ta Ta O Ta O O O O Ta Sc O O O Sc O O", "tags": "001010101101101100101000000111100101010101101000101000101111001110101011212122221212212111121121211212122211222212112122112122122122112111121211111111111111111111111111111111111111", "positions_angstrom": [[5.346, 7.885, 5.724], [6.791, 5.822, 6.125], [10.392, 10.41, 12.248], [0.037, 2.566, 6.94], [8.396, 4.43, 12.986], [3.437, 4.273, 8.359], [0.105, 2.999, 14.031], [1.665, 0.792, 5.972], [1.744, 9.504, 15.511], [6.229, 0.586, 10.268], [1.586, 2.216, 6.734], [6.787, 2.813, 11.701], [1.922, 8.885, 11.486], [2.336, 8.826, 7.471], [7.28, 10.143, 9.492], [1.577, 3.372, 10.041], [7.77, 0.373, 6.573], [4.191, 5.452, 6.101], [6.105, 0.619, 14.754], [1.474, 7.513, 7.947], [4.932, 1.221, 12.393], [8.383, 5.905, 6.394], [7.542, 0.557, 8.169], [5.347, 9.317, 7.921], [9.937, 8.491, 6.184], [5.214, 8.133, 9.035], [2.143, 9.734, 6.11], [8.152, 10.14, 15.451], [0.253, 5.408, 15.125], [6.675, 8.533, 9.754], [1.492, 10.127, 12.418], [5.153, 6.782, 8.12], [8.458, 3.424, 8.26], [3.303, 3.349, 12.704], [2.932, 2.97, 9.174], [1.852, 9.695, 13.916], [5.375, 6.476, 6.523], [8.673, 8.364, 12.065], [8.534, 5.994, 8.02], [8.279, 2.042, 14.007], [9.028, 3.075, 6.762], [2.852, 10.453, 16.208], [9.944, 4.844, 9.932], [8.937, 9.77, 6.274], [0.953, 4.732, 12.231], [9.098, 7.178, 5.648], [3.725, 9.862, 5.669], [1.899, 6.135, 7.167], [8.766, 10.093, 10.131], [8.52, 4.809, 9.13], [7.174, 4.36, 11.841], [2.922, 4.879, 6.928], [5.168, 9.394, 6.292], [10.449, 7.977, 7.639], [8.941, 9.907, 11.74], [0.84, 8.941, 5.405], [7.438, 4.957, 10.331], [9.798, 2.8, 11.582], [2.315, 0.964, 11.992], [9.292, 2.965, 13.148], [6.382, 10.398, 5.859], [2.355, 1.893, 8.121], [2.686, 7.72, 10.697], [3.916, 2.38, 10.302], [6.414, 1.21, 11.741], [8.192, 1.866, 6.065], [3.579, 1.97, 11.884], [2.261, 3.598, 6.137], [1.7, 7.249, 9.503], [8.988, 4.465, 5.91], [0.361, 3.942, 10.942], [7.56, 1.201, 15.214], [3.904, 2.745, 25.033], [6.918, 6.801, 19.584], [2.615, 4.498, 25.403], [5.271, 8.056, 20.08], [1.239, 4.497, 23.933], [0.116, 9.747, 23.636], [7.896, 6.24, 23.442], [7.891, 9.742, 23.442], [9.08, 3.24, 19.344], [3.901, 9.745, 25.034], [4.438, 2.378, 20.912], [5.37, 6.246, 23.635], [5.055, 7.995, 25.454], [3.24, 4.416, 20.191], [2.643, 9.745, 23.45], [0.693, 6.498, 16.872], [4.939, 7.471, 18.103], [0.25, 0.969, 19.316], [9.323, 6.132, 19.846], [7.861, 7.994, 25.394], [6.804, 1.018, 21.814], [3.201, 7.981, 20.214], [1.238, 7.998, 23.935], [9.258, 4.386, 21.559], [2.61, 0.995, 25.405], [2.483, 9.705, 21.228], [1.416, 7.914, 21.843], [3.906, 6.245, 25.031], [9.108, 8.105, 21.363], [6.49, 4.497, 23.928], [6.68, 2.561, 19.648], [10.301, 7.998, 25.458], [5.057, 4.496, 25.456], [2.613, 7.998, 25.406], [2.522, 5.663, 17.065], [1.413, 4.528, 21.822], [9.149, 9.745, 25.026], [2.646, 6.249, 23.45], [0.119, 2.748, 23.637], [5.365, 9.747, 23.638], [3.039, 5.686, 14.255], [9.151, 2.746, 25.026], [5.239, 4.219, 20.127], [0.131, 7.759, 20.106], [5.052, 0.996, 25.458], [2.507, 2.762, 21.316], [7.859, 0.998, 25.391], [10.3, 0.996, 25.455], [5.537, 0.826, 20.059], [0.274, 4.74, 18.014], [7.862, 4.499, 25.404], [6.618, 7.997, 21.833], [6.482, 0.997, 23.926], [7.893, 2.754, 23.443], [8.054, 9.832, 21.361], [0.122, 6.248, 23.642], [10.304, 4.495, 25.457], [1.603, 1.006, 21.871], [1.236, 0.997, 23.933], [9.151, 6.244, 25.029], [6.076, 4.688, 18.375], [9.218, 0.99, 20.904], [6.485, 7.997, 23.925], [0.676, 9.666, 20.094], [2.793, 6.211, 21.226], [4.788, 6.164, 20.902], [7.562, 8.095, 17.094], [2.644, 2.743, 23.451], [7.89, 6.324, 21.271], [5.367, 2.747, 23.637], [8.091, 2.719, 21.186], [6.682, 4.452, 21.624], [6.521, 6.513, 17.552], [3.157, 0.984, 17.773], [10.403, 7.96, 18.096], [1.289, 6.124, 19.85], [8.102, 5.316, 16.8], [6.094, 5.456, 12.373], [4.05, 5.217, 12.664], [0.273, 9.918, 16.017], [4.793, 8.55, 15.404], [7.593, 2.107, 16.522], [3.25, 6.47, 11.49], [1.98, 3.69, 17.362], [1.996, 7.957, 15.988], [9.321, 10.458, 18.24], [6.955, 7.514, 12.225], [3.794, 6.804, 16.022], [9.718, 7.533, 15.751], [7.332, 7.491, 14.227], [4.478, 9.912, 21.04], [4.029, 8.378, 10.034], [9.226, 9.172, 16.864], [0.007, 4.552, 20.029], [3.699, 2.746, 17.82], [6.252, 9.162, 14.596], [2.519, 0.627, 19.569], [5.615, 6.009, 16.005], [6.802, 9.688, 19.848], [4.838, 0.286, 18.289], [1.497, 4.358, 14.145], [7.697, 3.516, 17.848], [1.225, 1.671, 17.672], [5.761, 8.912, 12.817], [7.681, 0.333, 12.329], [8.625, 6.111, 15.044], [0.983, 2.84, 19.977], [2.226, 3.309, 15.452]]}, "run_times": ["melt and quench of 2 cells with the learned potential PET-MAD, 64 runs (180 atoms): 2,666 to 7,675 s each on 4 vCPUs (AMD EPYC, Intel Xeon).", "r²SCAN relaxation, 128 runs (180 atoms): 144 to 955 s each on 16 vCPUs (AMD EPYC, Intel Xeon).", "HSE06 single point, 4 runs (180 atoms): 532 to 933 s each on 16 vCPUs (AMD EPYC)."]}